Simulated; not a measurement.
{"material": "TiAl(101) on ZrSiO₄(100) (zircon structure)", "family": "metal films on ceramics with which they would react", "design": {"metal": "TiAl(101)", "substrate": "ZrSiO4(100)"}, "interface": "TiAl(101) on ZrSiO₄(100) (zircon structure)", "metal_structure": "L1₀", "model": "A clean film on a clean face, at 0 K. It is strained to a common cell with at least six of its atoms to a layer, and never to a smaller one or a multiple of that, even where the two lattices match, so it usually meets the face at many different sites. The work of adhesion is the work to part them, or twice the metal's surface energy if that is less. The contact angle follows from it by the Young–Dupré equation.", "method": "r²SCAN+rVV10 with PAW at 450 eV, in the DFT code. The learned potential PET-MAD searched for the face's reconstruction and the film's placing, and DFT relaxed the lowest that it found, with the ceramic's lower half held and the film's outer layers rigid. There is no dipole correction. Each material's crystal and surface energy, and an insulator's band edges, were calculated once beforehand, and aren't among this design's timed runs.", "check_against_measurements": {"summary": "This method failed its check. On 45 pairs that would react, changes in the work of adhesion were 1.3 J/m² from those of liquid drops, mostly read at second hand, where 0.45 was allowed and predicting none gives 0.94. Under half of the large changes had the right sign. The drops' works were divided by 0.78, for temperature. A real drop lies on the products of its reaction, while this film lies on the unreacted crystal. The angle was not scored, and the height and any barrier are unchecked.", "properties": {}}, "known_limit": "The work to part is the strained film's, while the metal's surface energy is the unstrained one. The contact angle, the cap on the work of adhesion and any interface energy therefore mix the two, and may be biased where the strain changes the film's area by over 5%, as it does in this cell. The size of that bias wasn't calculated.", "warnings": ["The film is perfectly ordered, and none of its elements is let gather at a face. Its contact angle is only formal."], "work_of_adhesion_J_per_m2": 1.25, "work_to_part_J_per_m2": 1.25, "work_to_part_before_sides_relax_J_per_m2": 2.07, "work_to_part_by_PET_MAD_J_per_m2": 1.1, "given_back_as_sides_relax_J_per_m2": {"film": 0.19, "ceramic": 0.63}, "contact_angle_degrees": 113, "metal_surface_energy_J_per_m2": 2.05, "ceramic_surface_energy_mean_of_both_faces_J_per_m2": 1.28, "first_layer_above_highest_ceramic_atom_angstrom": 1.67, "first_layer_to_nearest_ceramic_atom": {"Al–O": {"least_angstrom": 1.82, "mean_angstrom": 2.63, "film_atoms": 8, "film_atoms_near_the_least": 2, "near_means_within_angstrom": 0.35}, "Al–Zr": {"least_angstrom": 3.18, "mean_angstrom": 3.46, "film_atoms": 8, "film_atoms_near_the_least": 6, "near_means_within_angstrom": 0.35}, "Al–Si": {"least_angstrom": 3.24, "mean_angstrom": 3.63, "film_atoms": 8, "film_atoms_near_the_least": 4, "near_means_within_angstrom": 0.35}, "Ti–O": {"least_angstrom": 2.11, "mean_angstrom": 2.58, "film_atoms": 8, "film_atoms_near_the_least": 5, "near_means_within_angstrom": 0.35}, "Ti–Zr": {"least_angstrom": 3.18, "mean_angstrom": 3.48, "film_atoms": 8, "film_atoms_near_the_least": 5, "near_means_within_angstrom": 0.35}, "Ti–Si": {"least_angstrom": 3.11, "mean_angstrom": 3.48, "film_atoms": 8, "film_atoms_near_the_least": 4, "near_means_within_angstrom": 0.35}}, "in_the_top_angstrom_of_a_cell_of_the_bare_face": "2 O", "area_angstrom2": 118.6, "film_principal_strains": [0.0553, 0.0147], "angle_as_laid_between_film_shortest_in_plane_bond_and_face_shortest_repeat_degrees": 58.9, "k_mesh": [4, 2, 1], "electron_barrier_with_HSE06_edges_eV": 1.68, "ceramic_HSE06_gap_on_its_mesh_eV": 6.51, "barrier_range_over_the_middle_atoms_eV": 0.49, "barrier_definition": "The bulk's HSE06 conduction edge, lined up on the electrostatic potential at the slab's middle atoms, less the slab's r²SCAN+rVV10 Fermi level. The range is the span of those atoms' line-ups. That span is between single sites of a thin, relaxed slab, and isn't the mean's error. In 173 test designs the innermost atoms alone moved the mean by at most about 0.25 eV.", "bulk_HSE06_and_r2SCAN_edges_seconds_on_16_CPUs": 24, "crystals": ["TiAl is indexed in P4/mmm, with a = 2.806 Å, c = 4.057 Å, as DFT relaxed it. It started from the Materials Project's entry mp-1953, which PET-MAD relaxed first."], "structure_relaxed_by_PET_MAD": {"cell_angstrom": [[5.982, 0.0, 0.0], [0.0, 19.822, 0.0], [0.0, 0.0, 28.615]], "elements": ["O", "O", "O", "O", "O", "O", "Zr", "Zr", "Zr", "Si", "Si", "Si", "O", "O", "O", "O", "O", "O", "Zr", "Zr", "Zr", "Si", "Si", "Si", "O", "O", "O", "O", "O", "O", "O", "O", "O", "O", "O", "O", "O", "O", "O", "O", "O", "O", "Zr", "Zr", "Zr", "Si", "Si", "Si", "O", "O", "O", "O", "O", "O", "Zr", "Zr", "Zr", "Si", "Si", "Si", "O", "O", "O", "O", "O", "O", "O", "O", "O", "O", "O", "O", "O", "O", "O", "O", "O", "O", "Zr", "Zr", "Zr", "Si", "Si", "Si", "O", "O", "O", "O", "O", "O", "Zr", "Zr", "Zr", "Si", "Si", "Si", "O", "O", "O", "O", "O", "O", "O", "O", "O", "O", "O", "O", "Ti", "Ti", "Ti", "Ti", "Ti", "Ti", "Ti", "Ti", "Al", "Al", "Al", "Al", "Al", "Al", "Al", "Al", "Ti", "Ti", "Ti", "Ti", "Ti", "Ti", "Ti", "Ti", "Al", "Al", "Al", "Al", "Al", "Al", "Al", "Al", "Ti", "Ti", "Ti", "Ti", "Ti", "Ti", "Ti", "Ti", "Al", "Al", "Al", "Al", "Al", "Al", "Al", "Al", "Ti", "Ti", "Ti", "Ti", "Ti", "Ti", "Ti", "Ti", "Al", "Al", "Al", "Al", "Al", "Al", "Al", "Al"], "positions_angstrom": [[2.499, 1.65, 5.501], [2.499, 8.258, 5.501], [2.499, 14.865, 5.501], [3.483, 4.954, 5.5], [3.483, 11.562, 5.5], [3.483, 18.169, 5.5], [5.163, 4.954, 6.722], [5.163, 11.561, 6.722], [5.163, 18.168, 6.722], [3.704, 1.65, 6.563], [3.704, 8.258, 6.563], [3.704, 14.865, 6.563], [4.842, 2.841, 6.546], [4.842, 9.449, 6.546], [4.842, 16.056, 6.546], [4.843, 0.46, 6.547], [4.843, 7.068, 6.547], [4.843, 13.675, 6.547], [0.819, 1.65, 6.723], [0.819, 8.258, 6.723], [0.819, 14.865, 6.723], [2.278, 4.953, 6.563], [2.278, 11.56, 6.563], [2.278, 18.168, 6.563], [1.141, 6.144, 6.547], [1.141, 12.751, 6.547], [1.141, 19.358, 6.547], [1.14, 3.763, 6.546], [1.14, 10.371, 6.546], [1.14, 16.978, 6.546], [2.723, 1.651, 7.91], [2.723, 8.258, 7.91], [2.723, 14.866, 7.91], [3.261, 4.954, 7.909], [3.261, 11.562, 7.909], [3.261, 18.169, 7.909], [5.646, 4.955, 8.768], [5.646, 11.562, 8.768], [5.646, 18.17, 8.768], [0.336, 1.653, 8.768], [0.336, 8.26, 8.768], [0.336, 14.867, 8.768], [2.243, 1.652, 9.986], [2.243, 8.259, 9.986], [2.243, 14.866, 9.986], [0.748, 4.956, 9.986], [0.748, 11.563, 9.986], [0.748, 18.17, 9.986], [1.818, 6.174, 9.986], [1.818, 12.781, 9.986], [1.818, 19.389, 9.986], [1.818, 3.737, 9.986], [1.818, 10.345, 9.986], [1.818, 16.952, 9.986], [3.739, 4.956, 9.986], [3.739, 11.563, 9.986], [3.739, 18.17, 9.986], [5.235, 1.652, 9.986], [5.235, 8.259, 9.986], [5.235, 14.867, 9.986], [4.164, 2.87, 9.986], [4.164, 9.478, 9.986], [4.164, 16.085, 9.986], [4.164, 0.434, 9.986], [4.164, 7.041, 9.986], [4.164, 13.648, 9.986], [5.694, 5.002, 11.244], [5.685, 11.551, 11.227], [5.672, 18.172, 11.241], [0.293, 1.605, 11.239], [0.312, 8.254, 11.235], [0.298, 14.884, 11.231], [2.648, 1.562, 12.14], [2.702, 8.222, 12.078], [2.616, 14.888, 12.124], [3.324, 5.066, 12.152], [3.365, 11.543, 12.106], [3.274, 18.203, 12.082], [5.276, 4.945, 13.316], [5.283, 11.582, 13.276], [5.157, 18.176, 13.328], [3.718, 1.721, 13.321], [3.814, 8.248, 13.251], [3.7, 14.862, 13.312], [4.798, 2.9, 13.115], [4.855, 9.484, 13.368], [4.741, 16.094, 13.329], [4.766, 0.509, 13.652], [4.883, 7.036, 13.261], [4.793, 13.662, 13.261], [0.715, 1.676, 13.308], [0.821, 8.266, 13.315], [0.7, 14.837, 13.289], [2.282, 4.908, 13.359], [2.292, 11.571, 13.309], [2.161, 18.18, 13.254], [1.226, 6.112, 13.717], [1.201, 12.774, 13.259], [1.096, 19.393, 13.273], [1.204, 3.727, 13.154], [1.245, 10.343, 13.321], [1.123, 16.941, 13.397], [2.75, 1.863, 14.635], [2.748, 8.247, 14.468], [2.657, 14.78, 14.592], [3.311, 4.772, 14.632], [3.372, 11.676, 14.55], [3.217, 18.188, 14.473], [8.979, 23.17, 16.221], [10.69, 20.728, 16.04], [7.162, 25.729, 16.067], [11.689, 28.152, 16.447], [8.923, 33.057, 16.174], [10.281, 30.756, 16.292], [7.61, 35.445, 16.252], [12.159, 38.064, 16.46], [7.436, 20.699, 16.349], [9.209, 38.039, 16.291], [11.968, 23.172, 16.229], [10.434, 25.632, 16.318], [7.102, 30.573, 16.341], [8.76, 28.201, 16.289], [11.942, 33.056, 16.279], [10.802, 35.61, 16.344], [11.928, 21.437, 18.531], [7.483, 38.776, 18.555], [10.394, 23.901, 18.511], [8.863, 26.398, 18.421], [11.77, 31.336, 18.609], [7.303, 28.867, 18.543], [10.368, 33.808, 18.502], [8.997, 36.299, 18.458], [8.97, 21.438, 18.46], [10.47, 38.832, 18.514], [7.403, 23.941, 18.445], [11.876, 26.355, 18.534], [8.796, 31.371, 18.492], [10.274, 28.912, 18.551], [7.412, 33.811, 18.495], [12.007, 36.272, 18.57], [7.358, 22.2, 20.807], [8.854, 39.544, 20.807], [11.845, 24.678, 20.807], [10.35, 27.155, 20.807], [7.358, 32.111, 20.807], [8.854, 29.633, 20.807], [11.845, 34.588, 20.807], [10.35, 37.066, 20.807], [10.35, 22.2, 20.807], [11.845, 39.544, 20.807], [8.854, 24.677, 20.807], [7.358, 27.155, 20.807], [10.35, 32.111, 20.807], [11.845, 29.633, 20.807], [8.854, 34.588, 20.807], [7.358, 37.066, 20.807], [8.81, 23.002, 23.115], [10.306, 20.524, 23.115], [7.315, 25.479, 23.115], [11.802, 27.957, 23.115], [8.81, 32.913, 23.115], [10.306, 30.435, 23.115], [7.315, 35.39, 23.115], [11.802, 37.868, 23.115], [7.315, 20.524, 23.115], [8.81, 37.868, 23.115], [11.802, 23.002, 23.115], [10.306, 25.479, 23.115], [7.315, 30.435, 23.115], [8.81, 27.957, 23.115], [11.802, 32.912, 23.115], [10.306, 35.39, 23.115]]}, "structure_relaxed_by_DFT": {"cell_angstrom": [[5.982, 0.0, 0.0], [0.0, 19.822, 0.0], [0.0, 0.0, 28.615]], "elements": ["O", "O", "O", "O", "O", "O", "Zr", "Zr", "Zr", "Si", "Si", "Si", "O", "O", "O", "O", "O", "O", "Zr", "Zr", "Zr", "Si", "Si", "Si", "O", "O", "O", "O", "O", "O", "O", "O", "O", "O", "O", "O", "O", "O", "O", "O", "O", "O", "Zr", "Zr", "Zr", "Si", "Si", "Si", "O", "O", "O", "O", "O", "O", "Zr", "Zr", "Zr", "Si", "Si", "Si", "O", "O", "O", "O", "O", "O", "O", "O", "O", "O", "O", "O", "O", "O", "O", "O", "O", "O", "Zr", "Zr", "Zr", "Si", "Si", "Si", "O", "O", "O", "O", "O", "O", "Zr", "Zr", "Zr", "Si", "Si", "Si", "O", "O", "O", "O", "O", "O", "O", "O", "O", "O", "O", "O", "Ti", "Ti", "Ti", "Ti", "Ti", "Ti", "Ti", "Ti", "Al", "Al", "Al", "Al", "Al", "Al", "Al", "Al", "Ti", "Ti", "Ti", "Ti", "Ti", "Ti", "Ti", "Ti", "Al", "Al", "Al", "Al", "Al", "Al", "Al", "Al", "Ti", "Ti", "Ti", "Ti", "Ti", "Ti", "Ti", "Ti", "Al", "Al", "Al", "Al", "Al", "Al", "Al", "Al", "Ti", "Ti", "Ti", "Ti", "Ti", "Ti", "Ti", "Ti", "Al", "Al", "Al", "Al", "Al", "Al", "Al", "Al"], "positions_angstrom": [[2.499, 1.65, 5.501], [2.499, 8.258, 5.501], [2.499, 14.865, 5.501], [3.483, 4.954, 5.5], [3.483, 11.562, 5.5], [3.483, 18.169, 5.5], [5.163, 4.954, 6.722], [5.163, 11.561, 6.722], [5.163, 18.168, 6.722], [3.704, 1.65, 6.563], [3.704, 8.258, 6.563], [3.704, 14.865, 6.563], [4.842, 2.841, 6.546], [4.842, 9.449, 6.546], [4.842, 16.056, 6.546], [4.843, 0.46, 6.547], [4.843, 7.068, 6.547], [4.843, 13.675, 6.547], [0.819, 1.65, 6.723], [0.819, 8.258, 6.723], [0.819, 14.865, 6.723], [2.278, 4.953, 6.563], [2.278, 11.56, 6.563], [2.278, 18.168, 6.563], [1.141, 6.144, 6.547], [1.141, 12.751, 6.547], [1.141, 19.358, 6.547], [1.14, 3.763, 6.546], [1.14, 10.371, 6.546], [1.14, 16.978, 6.546], [2.723, 1.651, 7.91], [2.723, 8.258, 7.91], [2.723, 14.866, 7.91], [3.261, 4.954, 7.909], [3.261, 11.562, 7.909], [3.261, 18.169, 7.909], [5.646, 4.955, 8.768], [5.646, 11.562, 8.768], [5.646, 18.17, 8.768], [0.336, 1.653, 8.768], [0.336, 8.26, 8.768], [0.336, 14.867, 8.768], [2.243, 1.652, 9.986], [2.243, 8.259, 9.986], [2.243, 14.866, 9.986], [0.748, 4.956, 9.986], [0.748, 11.563, 9.986], [0.748, 18.17, 9.986], [1.818, 6.174, 9.986], [1.818, 12.781, 9.986], [1.818, 19.389, 9.986], [1.818, 3.737, 9.986], [1.818, 10.345, 9.986], [1.818, 16.952, 9.986], [3.739, 4.956, 9.986], [3.739, 11.563, 9.986], [3.739, 18.17, 9.986], [5.235, 1.652, 9.986], [5.235, 8.259, 9.986], [5.235, 14.867, 9.986], [4.164, 2.87, 9.986], [4.164, 9.478, 9.986], [4.164, 16.085, 9.986], [4.164, 0.434, 9.986], [4.164, 7.041, 9.986], [4.164, 13.648, 9.986], [5.678, 4.995, 11.217], [5.671, 11.56, 11.201], [5.653, 18.172, 11.209], [0.312, 1.606, 11.208], [0.336, 8.248, 11.2], [0.316, 14.873, 11.201], [2.64, 1.563, 12.116], [2.693, 8.195, 12.051], [2.626, 14.863, 12.09], [3.32, 5.047, 12.109], [3.367, 11.544, 12.076], [3.284, 18.199, 12.057], [5.271, 4.93, 13.332], [5.283, 11.56, 13.28], [5.146, 18.163, 13.352], [3.71, 1.712, 13.305], [3.829, 8.231, 13.206], [3.709, 14.848, 13.283], [4.805, 2.876, 13.074], [4.869, 9.472, 13.26], [4.744, 16.08, 13.272], [4.745, 0.487, 13.593], [4.892, 7.017, 13.179], [4.804, 13.648, 13.237], [0.712, 1.66, 13.318], [0.837, 8.256, 13.334], [0.718, 14.828, 13.284], [2.286, 4.886, 13.329], [2.299, 11.56, 13.281], [2.154, 18.168, 13.214], [1.25, 6.098, 13.706], [1.209, 12.763, 13.229], [1.094, 19.383, 13.216], [1.195, 3.717, 13.107], [1.257, 10.331, 13.266], [1.121, 16.922, 13.303], [2.72, 1.873, 14.606], [2.78, 8.266, 14.438], [2.656, 14.77, 14.556], [3.359, 4.724, 14.567], [3.393, 11.661, 14.514], [3.19, 18.134, 14.453], [8.924, 23.218, 16.184], [10.681, 20.728, 16.147], [7.091, 25.771, 16.078], [11.713, 28.168, 16.431], [8.904, 33.079, 16.17], [10.281, 30.765, 16.277], [7.593, 35.452, 16.225], [12.136, 38.08, 16.451], [7.435, 20.721, 16.318], [9.235, 38.045, 16.27], [11.946, 23.203, 16.238], [10.394, 25.667, 16.292], [7.126, 30.608, 16.38], [8.747, 28.206, 16.261], [11.959, 33.07, 16.286], [10.798, 35.63, 16.36], [11.93, 21.481, 18.524], [7.515, 38.81, 18.518], [10.389, 23.938, 18.469], [8.83, 26.427, 18.398], [11.757, 31.365, 18.616], [7.291, 28.892, 18.55], [10.371, 33.834, 18.477], [8.998, 36.318, 18.417], [8.961, 21.485, 18.442], [10.469, 38.843, 18.526], [7.379, 23.979, 18.45], [11.845, 26.393, 18.528], [8.787, 31.394, 18.498], [10.264, 28.932, 18.536], [7.391, 33.834, 18.505], [12.008, 36.301, 18.571], [7.337, 22.215, 20.786], [8.833, 39.559, 20.786], [11.824, 24.693, 20.786], [10.328, 27.17, 20.786], [7.337, 32.126, 20.786], [8.833, 29.648, 20.786], [11.824, 34.604, 20.786], [10.328, 37.082, 20.786], [10.328, 22.215, 20.786], [11.824, 39.559, 20.786], [8.833, 24.693, 20.786], [7.337, 27.17, 20.786], [10.328, 32.126, 20.786], [11.824, 29.648, 20.786], [8.833, 34.604, 20.786], [7.337, 37.082, 20.786], [8.789, 23.017, 23.094], [10.285, 20.539, 23.094], [7.294, 25.495, 23.094], [11.78, 27.972, 23.094], [8.789, 32.928, 23.094], [10.285, 30.45, 23.094], [7.294, 35.406, 23.094], [11.78, 37.883, 23.094], [7.294, 20.539, 23.094], [8.789, 37.883, 23.094], [11.78, 23.017, 23.094], [10.285, 25.495, 23.094], [7.294, 30.45, 23.094], [8.789, 27.972, 23.094], [11.78, 32.928, 23.094], [10.285, 35.406, 23.094]]}, "notes_on_the_results": {"warnings": ["By PET-MAD's energies of known phases, these two would react, by 0.28 eV an atom. This is their contact before any new phase has grown."]}, "run_times": ["search of a film's placings with PET-MAD (172 atoms): 185 s on 16 vCPUs (AMD EPYC).", "r²SCAN+rVV10 relaxation of a slab, 5 runs (64 to 172 atoms): 65 to 2,201 s each on 16 vCPUs (Intel Xeon).", "r²SCAN+rVV10 levels of a slab (172 atoms): 388 s on 16 vCPUs (Intel Xeon)."]}